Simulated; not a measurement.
{"formula": "C11H14O8", "space_group": "P2_1", "property": "effective masses", "method": {"name": "r²SCAN+rVV10 without spin–orbit coupling or phonons, as the bare bands' conductivity masses, averaged over each edge's carriers at 300 K", "program": "The DFT code and BoltzTraP2 26.3.1"}, "notes": ["A carrier's mass is the harmonic mean over directions.", "The distance to the next band is the least at one k-point, among the states within 0.1 eV of the edge.", "Values are capped at 50 mₑ. A heavier mass is only rough, and the interpolation's noise can make it far too light.", "Coordinates of k are in the reciprocal axes of the conventional cell.", "The remaining notes are on the crystal's structure and ground state.", "In a crystal of molecules, the gap in r²SCAN+rVV10 was typically 35 to 45% narrower than by G₀W₀ in our tests."], "values": {"electron_mass_mₑ": 5.8, "electron_masses_by_direction_mₑ": {"along a": 3.5, "along b": 4.4, "normal to the ab plane": "over 50"}, "electron_density_of_states_mass_mₑ": 6.2, "effective_density_of_conduction_states_at_300_K_per_cm3": 3.9e+20, "conduction_bottom_at": "zone-boundary point k = (0.5, 0, 0)", "distance_to_the_next_conduction_band_eV": 0.0, "hole_mass_mₑ": 7.6, "hole_masses_by_direction_mₑ": {"at 5° from c": 3.3, "at 5° from the normal to the bc plane": 16, "along b": 38}, "hole_density_of_states_mass_mₑ": 8.9, "effective_density_of_valence_states_at_300_K_per_cm3": 6.7e+20, "valence_top_at": "zone-boundary point k = (0.5, 0, −0.5)", "distance_to_the_next_valence_band_eV": 0.0}, "structure": {"cell": {"a": 7.855, "b": 9.958, "c": 7.934, "beta": 100.14}, "sites": [["C", "2a", 0.0206, 0, 0.1036], ["C", "2a", 0.0403, 0.2703, 0.5152], ["C", "2a", 0.1651, 0.7663, 0.3013], ["C", "2a", 0.2247, 0.3929, 0.0496], ["C", "2a", 0.2163, 0.9905, 0.1491], ["C", "2a", 0.2873, 0.8531, 0.2171], ["C", "2a", 0.2967, 0.0073, 0.9859], ["C", "2a", 0.3396, 0.7847, 0.0627], ["C", "2a", 0.4256, 0.053, 0.5622], ["C", "2a", 0.4081, 0.5945, 0.6782], ["C", "2a", 0.4348, 0.032, 0.3763], ["H", "2a", 0.0235, 0.6948, 0.573], ["H", "2a", 0.0972, 0.3476, 0.4459], ["H", "2a", 0.1369, 0.2233, 0.6127], ["H", "2a", 0.2495, 0.3081, 0.1364], ["H", "2a", 0.2707, 0.4867, 0.1114], ["H", "2a", 0.2366, 0.7215, -0.0044], ["H", "2a", 0.2816, 0.3752, 0.9361], ["H", "2a", 0.3095, 0.0063, 0.5924], ["H", "2a", 0.2906, 0.5509, 0.605], ["H", "2a", 0.4242, 0.1601, 0.5904], ["H", "2a", 0.4077, 0.577, 0.8137], ["H", "2a", 0.407, 0.7026, 0.6547], ["H", "2a", 0.4596, 0.7286, 0.0967], ["H", "2a", 0.4608, 0.5088, 0.3586], ["O", "2a", 0.0382, 0.3992, 1.0001], ["O", "2a", 0.0649, 0.5858, 0.8448], ["O", "2a", 0.0845, 0.8403, 0.4022], ["O", "2a", 0.1473, 0.6466, 0.2792], ["O", "2a", 0.2785, 0.0839, 0.2753], ["O", "2a", 0.2995, 0.1092, 0.9056], ["O", "2a", 0.3698, 0.8924, 0.9478], ["O", "2a", 0.4342, 0.8894, 0.3393]], "relaxed_in": "r²SCAN+rVV10", "starting_structure": "a measured one from the Crystallography Open Database"}, "ground_state": {"method": "r²SCAN+rVV10", "program": "dft", "energy_above_hull_meV_per_atom": 244, "magnetic_order": "none"}, "notes_on_the_results": {"notes": ["Electrons, whose edge lies at the zone-boundary point k = (0.5, 0, 0): 3.53 mₑ along a, 4.43 along b and 180 normal to the ab plane, with a harmonic mean of 5.83. Their density-of-states mass, with all bands and valleys, is 6.19 mₑ. At the edge's own wavevector, the next band lies 0.21 eV higher. Among the states within 0.1 eV of the edge, that vertical distance falls to zero.", "The remaining notes are on the crystal's structure and ground state.", "Its volume ends 6% smaller than in the measured structure from which it began. The calculation leaves out thermal and zero-point expansion."], "on_the_method": {"known_error": "We have no test on crystals of molecules or on bands as narrow as its electrons' and holes', whose masses depend strongly on the functional, and whose real carriers often hop as small polarons."}}, "run_times": {"this_property": ["r²SCAN+rVV10 single point with band energies, 6 runs (66 atoms, 16 k-points): from 10 s (bands at 1 k-point) to 95 s (bands at 320 k-points) on 16 vCPUs (AMD EPYC), summing to 5.5 min.", "BoltzTraP2, band interpolation and Boltzmann transport (66 atoms, 6 bands, 283 irreducible k-points): 4 s on 4 vCPUs (AMD EPYC).", "Together these used 87 vCPU-minutes."]}}